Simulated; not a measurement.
{"formula": "Hf3N4", "space_group": "I-43d", "property": "surface energy and band edges", "of": {"face": "(1 0 0)", "terminations": ["half a plane of N, with Hf at 0.40 Å beneath it as cut", "half a plane of N, with 2 Hf at 0.44 Å beneath it as cut"]}, "method": {"name": "r²SCAN on a slab", "program": "dft"}, "notes": ["The cut leaves half of one plane on each side, and a face that ends in a whole plane can have very different values.", "The cut breaks 35.6 Hf–N (2.19 to 2.46 Å) bonds per nm², for the two new faces together.", "The slab's two sides differ, so its energy and stress are their means, and any pair of numbers is in the order of the terminations.", "The slab is bare and stoichiometric. A learned potential (PET-OMat) chose its cut.", "The values leave out spin–orbit coupling.", "The remaining notes are on the crystal's structure and ground state.", "The measured crystal that matches it was made under high pressure, and may be only metastable at normal pressure.", "A real form can lie above another if it is made at high pressure or temperature. DFT can also misrank two forms, as r²SCAN puts rutile above anatase, and hcp Co above bcc.", "The gap in r²SCAN is typically 20 to 30% too narrow, by our tests.", "With spin–orbit coupling a gap in r²SCAN is usually too narrow, so it needn't be nearer the real one than the gap without."], "caution": "Some of these results are doubtful; see the notes after them.", "structure": {"cell": {"a": 6.708}, "sites": [["Hf", "12a", 0.375, 0, 0.25], ["N", "16c", 0.0649, 0.0649, 0.0649]], "relaxed_in": "r²SCAN", "starting_structure": "a measured one from the Crystallography Open Database", "slab": {"atoms": 84, "thickness_A": 20.1, "surface_cell": {"a": 6.71, "b": 6.71, "gamma": 90.0}}}, "values": {"mean_surface_energy_J_per_m2": null, "ionisation_energy_eV": null, "electron_affinity_eV": null}, "ground_state": {"method": "r²SCAN", "program": "dft", "energy_above_hull_meV_per_atom": 87, "magnetic_order": "none"}, "notes_on_the_results": {"notes": ["As cut, the slab has an electric field inside, from a polar cut or from charge that passes between its sides, and it wasn't relaxed. Another termination of this face needn't have one. Such a field tilts a slab's levels, and makes its energy depend on its thickness. So its figures are unreliable, and none is given as a value.", "The remaining notes are on the crystal's structure and ground state.", "The crystal lies 87 meV per atom above another structure of this formula, one from OQMD in space group C2/m."], "on_the_method": {"known_error": "None applies, since it gives no value."}}, "run_times": {"this_property": ["The learned potential PET-OMat, first guess at the structure, which DFT may not use (14 atoms): 13 s on 4 vCPUs (Intel Xeon).", "The learned potential PET-OMat, screening and relaxations of candidate slabs, 4 runs (at most 128 atoms): from 1.9 min (1 face) to 3.6 min (8 faces) on 16 vCPUs (AMD EPYC), summing to 10 min.", "r²SCAN single point, 15 runs: from 26 s (56 atoms, 9 k-points, cell with vacuum) to 17 min (126 atoms, 40 k-points, cell with vacuum) on 16 vCPUs, summing to 56 min.", "r²SCAN single point, 6 runs: from 16 s (14 atoms, 72 k-points) to 3.6 min (14 atoms, 1,620 k-points) on 4 vCPUs (AMD EPYC), summing to 8.2 min.", "r²SCAN relaxation in a fixed cell, 4 runs (cell with vacuum): from 46 s (56 atoms, 9 k-points, 7 steps) to 6.3 min (140 atoms, 12 k-points, 6 steps) on 16 vCPUs (AMD EPYC), summing to 10 min.", "r²SCAN single point with band energies, 2 runs (cell with vacuum): 2.1 min (84 atoms, 9 k-points, bands at 16 k-points) and 8.0 min (140 atoms, 15 k-points, bands at 14 k-points) on 16 vCPUs (AMD EPYC).", "r²SCAN single point with band energies, 2 runs (14 atoms, bands at 1 k-point): 8 s (4×4×4 k-mesh) and 10 s (5×5×5 k-mesh) on 4 vCPUs (AMD EPYC).", "HSE06 single point with band energies (14 atoms, 5×5×5 k-mesh, bands at 1 k-point): 63 s on 16 vCPUs (AMD EPYC).", "HSE06 single point (84 atoms, 6 k-points, cell with vacuum): 62 min on 32 vCPUs (AMD EPYC).", "HSE06 single point (56 atoms, 4 k-points, cell with vacuum): 16 min on 16 vCPUs (AMD EPYC).", "Together these used 61 vCPU-hours.", "These runs were for 6 cuts of its faces together."]}}